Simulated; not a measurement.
{"formula": "MgMn6(PO4)6", "space_group": "P1", "property": "refractive index and optical absorption", "method": {"name": "r²SCAN+U by independent particles, moved to HSE06's gap, without excitons, local fields, phonons or spin–orbit coupling", "program": "dft", "known_error": "We have no test on magnets, and in our tests on 54 other crystals with direct gaps over 1.2 eV, it missed the refractive index measured below the gap by 3% on average."}, "notes": ["The onsets share the error of HSE06's gap. In our tests on 44 magnetic insulators of 3d metals, HSE06 missed the measured gap, mostly an edge of absorption, by 0.7 eV on average, and was usually too wide.", "The remaining notes are on the crystal's structure and ground state.", "In our tests on oxides, the gap in r²SCAN with a U missed measured ones by 0.5 eV on average, and was about as often too wide as too narrow.", "r²SCAN+U can choose the wrong magnetic order, or give one to a crystal that really has none."], "caution": "Some of these results are doubtful; see the notes after them.", "values": {"refractive_index_at_long_wavelengths": 1.82, "electronic_permittivity": 3.32, "refractive_index_at_589_nm": 1.76, "refractive_index_at_589_nm_by_polarisation": {"at 20° from c": 1.3, "at 40° from a": 1.78, "at 27° from b": 2.11}, "birefringence_at_long_wavelengths": 0.105, "birefringence_at_589_nm": 0.818, "abbe_number": null, "onset_of_direct_absorption_at_1_per_μm_eV": 1.92, "onset_above_band_gap_eV": 0.01, "onset_of_direct_absorption_at_10_per_μm_eV": 1.94, "direct_absorption_at_589_nm_per_μm": 9.0, "efficiency_of_an_ideal_solar_cell_0.5_μm_thick_by_direct_absorption_percent": 21.6}, "structure": {"cell": {"a": 8.017, "b": 8.258, "c": 8.918, "alpha": 104.33, "beta": 112.2, "gamma": 104.51}, "sites": [["Mg", "1a", 0.0416, 0.0024, 0.0441], ["Mn", "1a", 0.0624, 0.6129, 0.8865], ["Mn", "1a", 0.0986, 0.159, 0.7092], ["Mn", "1a", 0.4439, 0.3363, 0.3602], ["Mn", "1a", 0.4563, 0.9448, 0.6091], ["Mn", "1a", 0.5892, 0.8119, 0.0467], ["Mn", "1a", 0.8883, 0.5212, 0.2192], ["P", "1a", 0.1232, 0.7522, 0.5725], ["P", "1a", 0.3963, 0.987, 0.244], ["P", "1a", 0.4609, 0.481, 0.0591], ["P", "1a", 0.6583, 0.7121, 0.7074], ["P", "1a", 0.8632, 0.2618, 0.8638], ["P", "1a", 0.966, 0.1805, 0.3036], ["O", "1a", 0.1439, 0.686, 0.717], ["O", "1a", 0.1501, 0.2324, 0.2805], ["O", "1a", 0.1907, 0.8382, 0.1371], ["O", "1a", 0.2253, 0.9636, 0.6481], ["O", "1a", 0.2428, 0.7058, 0.475], ["O", "1a", 0.3772, 0.1329, 0.1609], ["O", "1a", 0.3654, 0.2973, 0.9176], ["O", "1a", 0.4464, 0.0909, 0.4342], ["O", "1a", 0.4694, 0.4889, 0.2356], ["O", "1a", 0.5618, -0.0685, 0.2403], ["O", "1a", 0.3626, 0.6102, -0.0046], ["O", "1a", 0.5706, 0.5116, 0.5874], ["O", "1a", 0.5469, 0.7464, 0.8129], ["O", "1a", 0.6388, 0.836, 0.6022], ["O", "1a", 0.647, 0.1612, 0.8016], ["O", "1a", 0.6728, 0.5841, 0.0901], ["O", "1a", 0.8726, 0.7622, 0.8365], ["O", "1a", 0.8353, -0.0012, 0.1324], ["O", "1a", 0.8716, 0.3201, 0.2874], ["O", "1a", 0.9139, 0.3359, 0.7382], ["O", "1a", 0.9111, 0.6789, 0.4271], ["O", "1a", 0.9387, 0.4373, 0.0294], ["O", "1a", 0.9942, 0.1431, 0.4644], ["O", "1a", 0.9821, 0.1432, 0.8991]], "relaxed_in": "r²SCAN+U (U = 1.7 eV on Mn)", "starting_structure": "a calculated one from the Materials Project"}, "ground_state": {"method": "r²SCAN+U", "program": "dft", "energy_above_hull_meV_per_atom": 94, "magnetic_order": "antiferromagnetic"}, "notes_on_the_results": {"notes": ["Every transition is moved up by 1.04 eV, which makes the least direct gap 1.92 eV, as in HSE06. That is also its band gap, to within 0.02 eV.", "The transition across r²SCAN+U's least direct gap is weak: its Kane energy 2|p|²/m is 0.06 eV, as a mean over polarisations. No transition at that point up to 3.0 eV higher has a mean Kane energy of 1 eV. But absorption is strong just above that gap, so the transition across the least direct gap doesn't describe the edge.", "The polarisations' onsets lie close together: their spread, from where one reaches 1 per μm to where all do, is 0.01 eV.", "Up to 9 eV, the mean ε₂, smoothed by 0.1 eV, has 6 peaks, of which the lowest in energy and the most prominent are 1.7 at 2.0 eV, 1.2 at 2.6 eV, 1.1 at 3.1 eV and 1.1 at 4.2 eV.", "Light of 589 nm lies above the direct gap, so the index there is the real part of a complex one, which we haven't tested and which can change fast with the wavelength. The mean index doesn't rise from 656 nm to 486, where it is 2.38 and 2.21, so it has no Abbe number.", "Sunlight (AM1.5G) offers 16.7 mA/cm² above the band gap of 1.91 eV, of which a film 500 nm thick on a mirror, with no reflection at its front, absorbs 14.6. With only the radiative loss of a perfect absorber with that gap, a film's efficiency would be 21.6%. That is as uncertain as the absorption near the edge.", "The shift exceeds the gap that it corrects, so the strength of the absorption near the edge is uncertain. Where that absorption is strong, the index is uncertain too, even at long wavelengths. In a magnet one shift for all transitions is crude, and those within an ion's own shell, which colour many such crystals, are missing.", "The remaining notes are on the crystal's structure and ground state.", "The crystal's relaxation moved far from the starting structure."]}, "run_times": {"this_property": ["HSE06 single point with band energies (74 atoms, 4 k-points, bands at 5 k-points, spin-polarised): 2.8 min on 32 vCPUs (Intel Xeon).", "r²SCAN+U single point with independent-particle optics (74 atoms, 48 k-points, 24-point k-mesh for the optics, 546 bands, k·p interpolation between the k-points, spin-polarised): 14 min on 16 vCPUs (Intel Xeon).", "r²SCAN+U single point with independent-particle optics (74 atoms, 48 k-points, 1 k-point for the optics, 153 empty bands, spin-polarised): 15 min on 16 vCPUs (Intel Xeon).", "Together these used 9.4 vCPU-hours."]}}